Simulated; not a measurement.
{"formula": "V6GaAl5", "space_group": "Immm", "property": "magnetic moments under pressure", "method": {"name": "r²SCAN, from cells of slightly less and more volume with the shape and atoms relaxed, at 0 K", "program": "dft", "known_error": "In our tests of r²SCAN on three strongly magnetic metals, the net moment's fall with pressure was within 12% of the measured one in two of them, but three times too small in YFe₂, and in 29 crystals whose d ln m/d ln V was 1 or more, another meta-GGA found no magnetic order in half, and typically differed by a factor of two in the rest."}, "notes": ["r²SCAN can give V, Cr or Mn moments that are too large, or that the real metal lacks, and may then make it far too soft. In one test, on ten metals in which a third or more of the atoms were of those elements and had at least 1 μB, three bulk moduli were 24 to 43% below the measured ones, and the rest within 18%.", "The remaining notes are on the crystal's structure and ground state.", "r²SCAN can give a metal moments that are too large, or that the real one lacks, and can choose the wrong order.", "r²SCAN's large moments on V made several metals' volumes over 5% too large in our tests."], "structure": {"cell": {"a": 4.097, "b": 8.102, "c": 10.456}, "sites": [["V", "4g", 0, 0.2492, 0], ["V", "8l", 0, 0.2507, 0.333], ["Ga", "2b", 0, 0.5, 0.5], ["Al", "2c", 0.5, 0.5, 0], ["Al", "4i", 0, 0, 0.168], ["Al", "4j", 0.5, 0, 0.335]], "relaxed_in": "r²SCAN", "starting_structure": "a calculated one from the Alexandria database"}, "values": {"log_moment_slope_with_log_volume": 3.28, "hydrostatic_bulk_modulus_GPa": 110}, "ground_state": {"method": "r²SCAN", "program": "dft", "energy_above_hull_meV_per_atom": 35, "magnetic_order": "antiferromagnetic"}, "notes_on_the_results": {"notes": ["With 2% less and more volume (steps of 0.02 in ln V), and the shape and atoms relaxed, in the same magnetic order, the pressure changes by +2.28 and −2.12 GPa, which is a bulk modulus of 110 GPa. Each 1% of volume changes a by 0.42%, b by 0.15% and c by 0.43%.", "The integral of the spin density's size, which is 0.96 μB per atom, changes by −6.85% when squeezed and by +6.27% when stretched, so d ln m/d ln V is 3.28."]}, "run_times": {"this_property": ["r²SCAN relaxation in a fixed cell, 8 runs (12 atoms, 540 k-points, spin-polarised): from 17 s (1 step) to 87 s (2 steps) on 16 vCPUs, summing to 5.8 min."]}}